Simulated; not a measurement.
{"formula": "La3Pd7Ga2", "space_group": "I4/mmm", "property": "plasma frequency and Fermi velocity", "method": {"name": "r²SCAN", "program": "The DFT code and BoltzTraP2 26.3.1", "known_error": "In our tests on 28 metals, its plasma frequencies missed the measured ones by 13% in the median and were mostly too high, most of all in the magnets Fe and FeSn, at 1.7 and 2.6 times the measured."}, "notes": ["BoltzTraP2 interpolated the bands from 218 irreducible k-points. The sums over the Fermi surface are at 300 K, without spin–orbit coupling. The plasma frequency is Drude's, unscreened. All electrons are taken to have one mean free path λ, which isn't calculated. Correlations that make electrons heavier are left out."], "values": {"plasma_frequency_eV": 3.18, "rms_fermi_velocity_1e5_m_per_s": 4.26, "resistivity_times_mean_free_path_1e-16_ohm_m2": 24.3, "lowest_plasma_frequency_eV": 3.08, "highest_plasma_frequency_eV": 3.37, "resistivity_times_mean_free_path_along_best_axis_1e-16_ohm_m2": 23.6, "resistivity_times_mean_free_path_along_worst_axis_1e-16_ohm_m2": 24.7}, "structure": {"cell": {"a": 4.156, "c": 28.132}, "sites": [["La", "2a", 0, 0, 0], ["La", "4e", 0, 0, 0.176], ["Pd", "2b", 0, 0, 0.5], ["Pd", "4e", 0, 0, 0.2837], ["Pd", "8g", 0, 0.5, 0.0775], ["Ga", "4e", 0, 0, 0.3741]], "relaxed_in": "r²SCAN", "starting_structure": "a calculated one from the Alexandria database"}, "ground_state": {"method": "r²SCAN", "program": "dft", "energy_above_hull_meV_per_atom": 88, "magnetic_order": "none"}, "notes_on_the_results": {"notes": ["The plasma frequency is 3.08 eV in the ab plane and 3.37 along c, with a root mean square of 3.18. On their own k-mesh, these sums have 0.43 states per eV and atom at the Fermi level.", "The resistivity times λ is 24.7 × 10⁻¹⁶ Ω m² in the ab plane and 23.6 along c, with a harmonic mean of 24.3."]}, "run_times": {"this_property": ["r²SCAN single point with band energies (12 atoms, 200 k-points, bands at 40 k-points): 33 s on 4 vCPUs (Intel Xeon).", "r²SCAN single point with band energies, 4 runs (12 atoms, 200 k-points): from 9 s (bands at 106 k-points) to 35 s (bands at 320 k-points) on 16 vCPUs, summing to 1.7 min.", "BoltzTraP2, band interpolation and Boltzmann transport, 3 runs (12 atoms, 7 bands): from 4 s (106 irreducible k-points) to 6 s (40 irreducible k-points) on 4 vCPUs (AMD EPYC), summing to 14 s.", "Together these used 30 vCPU-minutes."]}}